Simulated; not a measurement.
{"formula": "MnPtSn", "space_group": "F-43m", "property": "relaxed structure and ground state", "method": {"name": "r²SCAN", "program": "VASP 6.6.1", "in_general": "The crystal is relaxed with density functional theory in VASP, a plane-wave PAW code, using r²SCAN, a meta-GGA functional, with spin. DFT starts from a learned potential's guess (PET-MAD or PET-OMat) where that lies near the starting structure, and from the starting structure too where the guess goes far. A few collinear magnetic orders are tried wherever a moment survives, and the relaxation keeps the starting symmetry unless such an order lowers it. All this is at 0 K, for perfectly ordered crystals, without zero-point energy, spin–orbit coupling, a Hubbard U or long-range dispersion forces. VASP gives the energies, forces and stresses, and our own optimiser moves the atoms and the cell, with the stress corrected for the finite cutoff.", "caveats": ["Grey tin, the reference for Sn, really lies about 0.02 eV per atom below white tin, the metal (Mehl et al., arXiv:2010.07168), and r²SCAN makes that 0.13. So a metal's formation energy can be about 0.1 eV too high for each Sn atom, as our fit to measured intermetallics also finds, with a wide scatter. That changes its energy above competing phases only as far as elemental Sn is one of those competing phases.", "In our tests r²SCAN made most magnetic metals' net moments too large, a few by over half. A weak moment can be several times too large, and even a large one may not be real."]}, "notes": ["Grey tin, the reference for Sn, really lies about 0.02 eV per atom below white tin, the metal (Mehl et al., arXiv:2010.07168), and r²SCAN makes that 0.13. So a metal's formation energy can be about 0.1 eV too high for each Sn atom, as our fit to measured intermetallics also finds, with a wide scatter. That changes its energy above competing phases only as far as elemental Sn is one of those competing phases.", "In our tests r²SCAN made most magnetic metals' net moments too large, a few by over half. A weak moment can be several times too large, and even a large one may not be real."], "caution": "Some of these results are doubtful; see the notes after them.", "structure": {"cell": {"a": 6.212}, "sites": [["Mn", "4a", 0, 0, 0], ["Pt", "4c", 0.25, 0.25, 0.25], ["Sn", "4b", 0.5, 0.5, 0.5]], "relaxed_in": "r²SCAN", "starting_structure": "a measured one from the Crystallography Open Database", "before_relaxation": {"space_group": "F-43m", "cell": {"a": 6.263}, "sites": [["Mn", "4a", 0, 0, 0], ["Pt", "4c", 0.25, 0.25, 0.25], ["Sn", "4b", 0.5, 0.5, 0.5]]}}, "values": {"volume_Å3_per_atom": 19.98, "density_g_per_cm3": 10.22, "formation_energy_eV_per_atom": -0.554, "cohesive_energy_eV_per_atom": 4.59, "band_gap_eV": 0.0, "magnetic_order": "ferromagnetic", "net_spin_moment_μB_per_formula_unit": 4.0, "largest_atomic_spin_moment_μB": 4.1}, "measured": ["Measured at an unlisted temperature: a = 6.263 Å (Masumoto and Watanabe, Transactions of the Japan Institute of Metals, 1973; COD 1522488). The relaxed volume is 2.4% smaller."], "notes_on_the_results": {"notes": ["Relaxed MnPtSn: space group F-43m, 3 atoms in the primitive cell, 19.98 Å³ per atom, 10.22 g/cm³", "Neighbours: Mn has 4 Pt at 2.69 Å and 6 Sn at 3.11 Å. Pt has 4 Mn at 2.69 Å and 4 Sn at 2.69 Å. Sn has 4 Pt at 2.69 Å and 6 Mn at 3.11 Å.", "Formation energy: −0.554 eV per atom, from antiferromagnetic δ-Mn (space group Im-3m, lower in r²SCAN than its usual form), fcc Pt (space group Fm-3m) and grey Sn (space group Fd-3m).", "Cohesive energy: 4.59 eV per atom, from free atoms. The elements' own are Mn 3.23, Pt 5.65, Sn 3.22. These all leave out spin–orbit coupling, which usually lowers a free atom's energy more than a bound one's, and so would probably lower the crystal's cohesive energy by up to about 0.28 eV per atom.", "Magnetism: ferromagnetic, with a net moment of 4.00 μB per formula unit (μ₀M = 0.777 T). The moments within atomic spheres, whose radii are about 0.4 of each atom's shortest bond and so grow with it, are Mn 4.10, Pt 0.05, Sn −0.09 μB.", "This is the lowest state found from five collinear starts. On the structure relaxed from parallel spins, rougher runs with fewer k-points give the states these energies in meV per Mn, by the share of Mn–Mn pairs that are opposed: parallel, 0; 1/4 at 4.39 Å and half at 6.21 Å, +2.4; half at 4.39 Å and all at 6.21 Å, +38; 2/3 at 4.39 Å and 1/3 at 6.21 Å, +55. With each relaxed and with the full k-points, the best other state lies 10.1 meV per Mn higher. The best other state turns over less often than the simplest orders do, as with two layers up and two down, or unevenly, as with one spin in four. The lowest of those simplest orders lies at +33 meV per Mn with the full k-points. The list leaves out further states, from +90 up.", "By our own fit to the orders' energies, the couplings compete. So a non-collinear order, which this search leaves out, may be lower.", "Band gap (r²SCAN): none, so it is a metal. The density of states at the Fermi level, averaged over about 0.1 eV, is 0.57 per eV per atom. Its spin polarisation is 26%, in favour of the minority spin."], "on_the_method": {"caveats": ["By our own fit to the orders' energies, the couplings compete. So a non-collinear order, which this search leaves out, may be lower."]}}, "run_times": {"this_calculation": ["VASP, r²SCAN single point, 8 runs (spin-polarised, light settings): from 44 s (3 atoms, 5×5×5 k-mesh) to 18 min (12 atoms, 128 k-points) on 4 vCPUs, summing to 47 min.", "VASP, r²SCAN single point, 2 runs (spin-polarised): 8.1 min (6 atoms, 864 k-points) and 22 min (12 atoms, 432 k-points) on 16 vCPUs (Intel Xeon).", "The learned potential PET-OMat, finite-difference Hessian to precondition DFT's relaxation, 5 runs: from 10 s (12 atoms) to 15 s (6 atoms) on 4 vCPUs (AMD EPYC), summing to 63 s.", "VASP, r²SCAN relaxation (3 atoms, 7×7×7 k-mesh, spin-polarised, 2 steps): 2.5 min on 4 vCPUs (Intel Xeon).", "VASP, r²SCAN relaxation, 3 runs (spin-polarised): from 3.3 min (3 atoms, 12×12×12 k-mesh, 2 steps) to 12 min (12 atoms, 100 k-points, 2 steps) on 16 vCPUs (AMD EPYC), summing to 24 min.", "VASP, r²SCAN relaxation (12 atoms, 432 k-points, spin-polarised, 2 steps): 18 min on 32 vCPUs (Intel Xeon).", "VASP, r²SCAN single point with band energies (3 atoms, 12×12×12 k-mesh, bands at 72 k-points, spin-polarised): 1.7 min on 16 vCPUs (AMD EPYC).", "Together these used 28 vCPU-hours."]}}